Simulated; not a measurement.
{"material": "amorphous SiO₂/largely crystalline HfO₂ with an oxide layer of La, at 3.6×10¹⁴ cations/cm²", "family": "thinner and thicker dipole layers between amorphous silica and largely crystalline hafnia", "design": {"dopant": "La", "codopant": null, "share": 50, "cations": 4}, "added_cations_1e14_per_cm2": {"La": 3.63}, "method": "Learned potentials made this structure. NEP89 quenched the two films, and PET-MAD relaxed them, and then, with every mass set to 25 u, melted the middle of the stack at 5000 K, held it at 3200 K for 4.5 ps, cooled it to 1400 K in 9 ps and then to 100 K, and relaxed it. r²SCAN at 500 eV (PAW, Γ point, dipole correction) then relaxed it for up to 12 steps, towards 0.12 eV/Å. Atoms tagged 0 stayed where the potentials put them, and those tagged 2 moved as one body. The undoped stacks' and crystalline oxides' values were calculated beforehand in the DFT code, with the same PAW files. A threshold shift is the vacuum step of a blank, which is the same stack with a layer of HfO₂, less this stack's. The blank's layer has as many cations as this one. What HSE06 adds to the blank is taken from a blank with eight. No cell was tested for whether bonds still join the silica to the hafnia.", "check_against_measurements": "At this dose the method failed its check. With La, Al and Y, mean shifts from the blank were 0.165 V off, where predicting no shift gives 0.166, though the three came out in the measured order. From the stack with no layer, which wasn't the check's zero, they were 0.05 V off. The measured values were interpolated or scaled from other doses, and the other elements and quantities are unchecked at this one. Measured with La alone, in other stacks: −55 mV for each 10¹⁴/cm² (Suarez-Segovia et al., IEEE Electron Device Letters), and −0.35 V from a cap of unknown dose (Sato et al., VLSI Symposium 2008).", "limits": "There is no silicon channel, gate metal or fixed charge, and the layer was put at the interface by hand. The potentials have no explicit long-range electrostatics. PET-MAD's energies favour large dipoles more than r²SCAN's do, so it probably exaggerates differences between layers. The slab's free faces can set its gap. The melt's height is fixed by an assumed volume for each oxide, which the added thickness mostly repeats.", "note": "This is one small glass. Its step scatters from glass to glass by 0.6 to 1.2 V, depending on the layer, so only the mean of many is a prediction. A state's shares are as the DFT code divides it among the atoms, and another division would give other shares.", "zero_of_the_shifts": "The blank only adds HfO₂ to HfO₂, which should shift nothing, yet its vacuum step lies 0.21 ± 0.05 V from that of the stack with no layer, for an unknown cause. So the zero of these shifts is unsure by about that much, and those from the blank were mostly more negative than the measured ones.", "threshold_shift_of_all_cells_V": {"mean": -0.358, "standard_error": 0.069, "cells": 128, "mean_from_the_stack_with_no_layer": -0.145}, "r2SCAN": {"vacuum_step_hafnia_less_silica_eV": -1.672, "slab_gap_eV": 3.863, "highest_filled_state_shares": {"Si": 0.03, "O": 0.95, "Hf": 0.01, "La": 0.01}, "lowest_empty_state_shares": {"Si": 0.0, "O": 0.39, "Hf": 0.38, "La": 0.23}, "threshold_shift_V": 0.016, "largest_force_left_eV_per_angstrom": 0.059, "dopants": {"La": {"effective_coordination_number": 5.29, "oxygen_bond_angstrom": 2.475, "share_of_its_oxygens_on_Si": 0.21, "share_of_its_oxygens_on_Hf": 0.84}}, "Si_O_Si_bridges": 44, "oxygens_on_one_Si": 8, "O_O_bonds": 0}, "structure_from_the_learned_potentials": {"cell_angstrom": [10.5, 10.5, 28.0], "elements": "Si O O Si O O Si O O O O O O O O O O O Si Si O Si O O O O Si Si O O Si O O Si Si O Si O Si Si O O O O Si Si O O O O O O O Si Si O O O Si Si Si O O Si O O O Si O O O Si O O O O Hf O O O O Hf O O O O Hf O O O O O O Hf O Hf O O Hf O O O O Hf Hf Hf Hf Hf O Hf Hf Hf Hf O Hf Hf Hf O Hf O O O O Hf O Hf O O O O O O O O O O Hf O O Hf O Hf O O O O La La O La O O O La", "tags": "0010011010001101100100001001101110110010011110000110110111001001011101011112112111121122221212222122122211212111212211221112211122121222112221121111111111", "positions_angstrom": [[9.808, 4.388, 6.048], [6.827, 3.411, 7.842], [4.701, 6.034, 12.549], [0.954, 9.727, 6.496], [6.502, 7.398, 5.5], [4.772, 6.721, 10.005], [2.967, 4.468, 9.188], [2.878, 5.903, 8.404], [9.812, 7.093, 12.008], [0.759, 0.532, 5.51], [5.803, 4.938, 6.052], [9.678, 7.114, 7.504], [7.045, 0.951, 14.552], [4.864, 10.002, 10.257], [9.866, 4.404, 7.663], [2.998, 8.377, 9.119], [10.214, 1.402, 12.049], [4.779, 7.23, 7.337], [6.358, 0.833, 6.484], [9.306, 1.824, 10.82], [8.28, 4.0, 5.654], [10.03, 7.358, 5.941], [0.396, 3.266, 5.556], [7.738, 0.859, 7.383], [6.49, 4.227, 10.425], [0.888, 8.255, 5.815], [6.811, 3.658, 6.246], [9.99, 7.069, 10.431], [2.282, 9.834, 11.185], [4.859, 0.7, 7.2], [0.015, 4.214, 9.115], [2.591, 7.209, 11.451], [6.267, 3.819, 13.115], [3.263, 0.778, 7.634], [5.865, 3.295, 9.189], [3.205, 4.751, 10.782], [3.914, 7.117, 8.68], [10.159, 9.804, 7.518], [5.609, 0.721, 11.084], [6.037, 6.415, 6.695], [4.265, 3.652, 8.661], [0.988, 2.434, 15.099], [5.996, 1.8, 9.892], [1.56, 3.733, 8.985], [3.841, 6.179, 11.235], [0.844, 1.93, 6.361], [7.196, 6.24, 7.854], [6.655, 10.052, 5.503], [10.175, 5.834, 5.374], [4.106, 1.295, 11.656], [10.477, 5.632, 9.903], [2.39, 1.992, 6.924], [0.554, 8.213, 10.052], [3.436, 0.266, 10.549], [7.415, 8.677, 5.897], [8.217, 6.613, 14.003], [9.713, 3.162, 10.003], [2.982, 1.003, 9.205], [9.21, 0.554, 8.03], [8.287, 7.394, 8.272], [6.185, 10.279, 13.918], [6.299, 2.237, 5.639], [8.869, 8.301, 5.253], [2.083, 8.386, 10.465], [10.222, 1.77, 7.56], [8.543, 7.492, 9.83], [7.921, 2.34, 11.648], [7.273, 3.844, 11.835], [7.6, 8.695, 7.539], [9.044, 0.674, 9.658], [2.43, 9.941, 7.164], [9.338, 5.981, 13.069], [6.372, 5.396, 19.052], [1.065, 8.341, 15.864], [3.705, 9.925, 16.578], [6.256, 9.033, 22.736], [1.635, 6.57, 15.014], [2.891, 4.848, 14.58], [2.758, 9.035, 22.738], [4.571, 10.119, 14.161], [1.241, 5.401, 16.668], [0.735, 1.47, 18.63], [8.617, 8.117, 16.766], [4.502, 6.63, 20.734], [5.487, 6.305, 15.183], [9.663, 5.361, 19.078], [4.5, 2.632, 22.31], [9.754, 6.594, 22.695], [1.004, 9.354, 20.925], [2.754, 3.781, 22.747], [6.522, 10.343, 18.991], [6.252, 1.339, 22.681], [8.597, 4.733, 12.278], [2.754, 10.47, 21.204], [0.996, 1.384, 20.725], [6.256, 10.47, 21.208], [4.5, 1.379, 20.724], [2.139, 2.716, 18.0], [9.755, 10.474, 21.211], [9.756, 9.037, 22.742], [0.664, 8.005, 18.424], [4.505, 9.352, 20.919], [8.004, 1.383, 20.728], [4.506, 7.886, 22.314], [4.511, 5.928, 18.115], [0.95, 6.118, 18.555], [1.002, 2.632, 22.315], [4.594, 8.401, 15.536], [6.249, 3.781, 22.737], [2.184, 9.086, 17.672], [9.903, 9.605, 16.191], [2.272, 3.543, 16.099], [8.007, 7.886, 22.315], [3.176, 7.685, 14.417], [6.252, 5.221, 21.214], [2.753, 5.221, 21.22], [4.835, 4.89, 14.069], [5.892, 7.547, 17.289], [1.005, 7.888, 22.32], [9.752, 1.342, 22.685], [7.912, 5.255, 16.673], [2.566, 0.081, 19.046], [9.523, 2.67, 18.463], [9.754, 5.224, 21.221], [8.008, 6.632, 20.732], [7.37, 6.937, 15.688], [2.775, 5.463, 19.129], [4.25, 4.374, 17.024], [8.005, 4.106, 20.928], [8.008, 9.355, 20.922], [3.3, 7.379, 17.248], [2.754, 6.593, 22.691], [8.65, 0.584, 16.688], [2.75, 1.339, 22.676], [1.003, 4.108, 20.933], [6.257, 6.59, 22.685], [8.001, 4.289, 18.338], [9.712, 0.036, 19.133], [4.5, 4.103, 20.922], [8.002, 2.635, 22.314], [9.752, 3.783, 22.747], [8.041, 1.125, 18.468], [3.601, 2.077, 15.732], [1.0, 6.635, 20.737], [0.979, 0.184, 17.007], [6.456, 0.021, 12.266], [4.402, 1.661, 17.899], [7.515, 8.095, 18.806], [10.208, 10.321, 14.446], [2.316, 0.493, 14.602], [6.774, 2.672, 18.156], [0.174, 5.726, 13.947], [6.526, 8.805, 14.712], [9.141, 1.784, 14.102]]}, "structure_after_r2SCAN": {"cell_angstrom": [10.5, 10.5, 28.0], "elements": "Si O O Si O O Si O O O O O O O O O O O Si Si O Si O O O O Si Si O O Si O O Si Si O Si O Si Si O O O O Si Si O O O O O O O Si Si O O O Si Si Si O O Si O O O Si O O O Si O O O O Hf O O O O Hf O O O O Hf O O O O O O Hf O Hf O O Hf O O O O Hf Hf Hf Hf Hf O Hf Hf Hf Hf O Hf Hf Hf O Hf O O O O Hf O Hf O O O O O O O O O O Hf O O Hf O Hf O O O O La La O La O O O La", "tags": "0010011010001101100100001001101110110010011110000110110111001001011101011112112111121122221212222122122211212111212211221112211122121222112221121111111111", "positions_angstrom": [[9.808, 4.388, 6.048], [6.827, 3.411, 7.842], [4.696, 5.852, 12.569], [0.954, 9.727, 6.496], [6.502, 7.398, 5.5], [4.757, 6.68, 10.011], [2.96, 4.466, 9.179], [2.878, 5.903, 8.404], [9.943, 7.112, 11.956], [0.759, 0.532, 5.51], [5.803, 4.938, 6.052], [9.678, 7.114, 7.504], [6.993, 1.038, 14.467], [4.916, 9.998, 10.2], [9.866, 4.404, 7.663], [3.043, 8.399, 9.136], [10.302, 1.476, 11.973], [4.779, 7.23, 7.337], [6.358, 0.833, 6.484], [9.337, 1.859, 10.777], [8.28, 4.0, 5.654], [10.03, 7.358, 5.941], [0.396, 3.266, 5.556], [7.738, 0.859, 7.383], [6.472, 4.22, 10.426], [0.888, 8.255, 5.815], [6.811, 3.658, 6.246], [10.054, 7.1, 10.375], [2.36, 9.814, 11.228], [4.859, 0.7, 7.2], [0.04, 4.232, 9.097], [2.608, 7.173, 11.448], [6.372, 3.823, 13.152], [3.263, 0.778, 7.634], [5.862, 3.311, 9.177], [3.165, 4.721, 10.77], [3.914, 7.117, 8.68], [10.159, 9.804, 7.518], [5.669, 0.722, 11.006], [6.037, 6.415, 6.695], [4.265, 3.652, 8.661], [0.987, 2.448, 14.874], [6.027, 1.806, 9.836], [1.567, 3.714, 8.946], [3.858, 6.11, 11.267], [0.844, 1.93, 6.361], [7.196, 6.24, 7.854], [6.655, 10.052, 5.503], [10.175, 5.834, 5.374], [4.162, 1.276, 11.617], [10.545, 5.665, 9.852], [2.39, 1.992, 6.924], [0.608, 8.258, 10.009], [3.486, 0.236, 10.524], [7.415, 8.677, 5.897], [8.219, 6.684, 13.794], [9.703, 3.199, 9.965], [2.977, 0.979, 9.208], [9.21, 0.554, 8.03], [8.287, 7.394, 8.272], [6.239, 10.328, 13.78], [6.299, 2.237, 5.639], [8.869, 8.301, 5.253], [2.128, 8.37, 10.48], [10.222, 1.77, 7.56], [8.579, 7.501, 9.824], [7.958, 2.358, 11.622], [7.294, 3.86, 11.816], [7.6, 8.695, 7.539], [9.049, 0.683, 9.654], [2.43, 9.941, 7.164], [9.37, 5.99, 12.953], [6.456, 5.378, 18.8], [1.128, 8.329, 15.685], [3.847, 9.983, 16.375], [6.366, 9.052, 22.484], [1.693, 6.563, 14.792], [2.886, 4.883, 14.362], [2.868, 9.054, 22.486], [4.616, 10.122, 13.918], [1.33, 5.407, 16.463], [0.856, 1.474, 18.382], [8.719, 8.158, 16.528], [4.613, 6.649, 20.482], [5.526, 6.441, 14.985], [9.761, 5.396, 18.822], [4.611, 2.651, 22.058], [9.865, 6.613, 22.443], [1.115, 9.373, 20.673], [2.865, 3.8, 22.496], [6.633, 10.386, 18.731], [6.362, 1.358, 22.429], [8.638, 4.759, 12.155], [2.865, 10.488, 20.953], [1.107, 1.403, 20.473], [6.367, 10.489, 20.956], [4.611, 1.398, 20.472], [2.287, 2.692, 17.714], [9.866, 10.493, 20.959], [9.866, 9.056, 22.491], [0.84, 8.011, 18.238], [4.616, 9.371, 20.667], [8.115, 1.402, 20.477], [4.617, 7.905, 22.063], [4.65, 5.957, 17.784], [1.077, 6.123, 18.338], [1.112, 2.651, 22.063], [4.623, 8.415, 15.253], [6.36, 3.8, 22.486], [2.286, 9.1, 17.396], [10.024, 9.621, 15.93], [2.275, 3.537, 15.832], [8.118, 7.905, 22.063], [3.156, 7.791, 14.168], [6.363, 5.24, 20.962], [2.864, 5.24, 20.968], [4.904, 4.784, 14.204], [6.006, 7.558, 17.144], [1.116, 7.907, 22.068], [9.863, 1.36, 22.434], [7.97, 5.279, 16.428], [2.67, 0.092, 18.79], [9.65, 2.69, 18.231], [9.865, 5.243, 20.969], [8.118, 6.651, 20.481], [7.423, 6.999, 15.49], [2.936, 5.473, 18.843], [4.462, 4.498, 16.508], [8.116, 4.125, 20.676], [8.119, 9.374, 20.67], [3.427, 7.408, 16.926], [2.865, 6.612, 22.439], [8.81, 0.652, 16.416], [2.861, 1.358, 22.424], [1.114, 4.126, 20.681], [6.368, 6.609, 22.434], [8.095, 4.312, 18.09], [9.822, 0.052, 18.876], [4.61, 4.122, 20.671], [8.113, 2.654, 22.063], [9.862, 3.802, 22.495], [8.161, 1.158, 18.202], [3.661, 2.169, 15.34], [1.111, 6.654, 20.485], [1.081, 0.19, 16.763], [6.576, 0.044, 12.147], [4.509, 1.515, 17.557], [7.662, 8.119, 18.576], [10.334, 10.332, 14.192], [2.362, 0.565, 14.166], [6.898, 2.684, 17.855], [0.154, 5.672, 13.878], [6.602, 8.874, 14.553], [9.161, 1.818, 13.997]]}, "run_times": ["melt and quench of 2 cells with the learned potential PET-MAD, 64 runs (154 atoms): 1,943 to 4,357 s each on 4 vCPUs (AMD EPYC, Intel Xeon).", "r²SCAN relaxation, 128 runs (154 atoms): 103 to 865 s each on 16 vCPUs (AMD EPYC, Intel Xeon).", "HSE06 single point, 4 runs (154 atoms): 361 to 417 s each on 16 vCPUs (AMD EPYC)."]}